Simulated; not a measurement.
{"formula": "LaZn2", "space_group": "Imma", "property": "Bader charges", "method": {"name": "r²SCAN, with Bader's analysis of the density", "program": "our DFT code", "known_error": "In our tests on over 100 crystals, our DFT code's and VASP's mean charges of an element differed by 0.01 e in the median, and by about 0.3 e at most, in perchlorates, where our DFT code's match a calculation with all the electrons."}, "notes": ["A Bader charge is not an oxidation state: in a salt it's usually smaller, and in an alloy it also counts how the atoms share the space.", "Our own script averages the atoms' charges, and gives any maximum of the density on a bond between two like atoms of a non-metal or metalloid to those atoms.", "Electrons between the atoms, as in an electride, count as an atom's unless the density has a maximum there."], "caution": "The crystal's structure or ground state is in some doubt; see the notes after the results.", "values": {"mean_charges_e": {"La": 1.29, "Zn": -0.65}, "mean_basin_volumes_Å3": {"La": 24.3, "Zn": 21.0}}, "structure": {"cell": {"a": 4.671, "b": 7.61, "c": 7.462}, "sites": [["La", "4e", 0, 0.25, 0.0427], ["Zn", "8h", 0, 0.0633, 0.6635]], "relaxed_in": "r²SCAN", "starting_structure": "a calculated one from the Materials Project"}, "ground_state": {"method": "r²SCAN", "program": "our DFT code", "energy_above_hull_meV_per_atom": 0, "magnetic_order": "none"}, "notes_on_the_results": {"notes": ["The remaining notes are on the crystal's structure and ground state.", "Learned potentials relaxed some other structures of this formula and put them higher, and DFT didn't calculate them, so one may still be lower."]}, "run_times": {"this_property": ["Our DFT code, r²SCAN single point with Bader charges (6 atoms, 768 k-points): 19 s on 4 vCPUs (AMD EPYC)."]}}